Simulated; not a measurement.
{"formula": "Fe2NiAl", "space_group": "P4/mmm", "property": "plasma frequency and Fermi velocity", "method": {"name": "r²SCAN", "program": "The DFT code and BoltzTraP2 26.3.1", "known_error": "In our tests on 28 metals, its plasma frequencies missed the measured ones by 13% in the median and were mostly too high, most of all in the magnets Fe and FeSn, at 1.7 and 2.6 times the measured."}, "notes": ["BoltzTraP2 interpolated the bands from 364 irreducible k-points. The sums over the Fermi surface are at 300 K, without spin–orbit coupling. The plasma frequency is Drude's, unscreened. All electrons are taken to have one mean free path λ, which isn't calculated. Correlations that make electrons heavier are left out.", "These are the figures of the magnetic order that is given, and can change much with that order.", "The remaining notes are on the crystal's structure and ground state.", "r²SCAN puts the magnetic metals Cr, Fe and Co too low in energy beside many of their compounds, so one that has been made can seem unstable, most of all where that element is among its competing phases.", "r²SCAN can give a metal moments that are too large, or that the real one lacks, and can choose the wrong order."], "caution": "The crystal's structure or ground state is in some doubt; see the notes after the results.", "structure": {"cell": {"a": 3.509, "c": 3.84}, "sites": [["Fe", "2e", 0, 0.5, 0.5], ["Ni", "1a", 0, 0, 0], ["Al", "1c", 0.5, 0.5, 0]], "relaxed_in": "r²SCAN", "starting_structure": "a calculated one from the Alexandria database"}, "values": {"plasma_frequency_eV": 4.56, "rms_fermi_velocity_1e5_m_per_s": 3.61, "resistivity_times_mean_free_path_1e-16_ohm_m2": 10.0, "lowest_plasma_frequency_eV": 4.15, "highest_plasma_frequency_eV": 4.75, "resistivity_times_mean_free_path_along_best_axis_1e-16_ohm_m2": 9.16, "resistivity_times_mean_free_path_along_worst_axis_1e-16_ohm_m2": 12.4, "spin_polarisation_of_current_percent": 6}, "ground_state": {"method": "r²SCAN", "program": "dft", "energy_above_hull_meV_per_atom": 82, "magnetic_order": "ferromagnetic"}, "notes_on_the_results": {"notes": ["The plasma frequency is 4.75 eV in the ab plane and 4.15 along c, with a root mean square of 4.56.", "The resistivity times λ is 9.16 × 10⁻¹⁶ Ω m² in the ab plane and 12.4 along c, with a harmonic mean of 10.0.", "The mean plasma frequency is 3.33 eV for the majority spin and 3.12 eV for the minority spin, which add in squares. In these sums the two spins have 0.18 and 0.55 states per eV and atom, with root-mean-square velocities of 5.32 and 2.84 × 10⁵ m/s. With one relaxation time, the current's spin polarisation is 6%, in favour of the majority spin.", "The remaining notes are on the crystal's structure and ground state.", "Another structure of this formula, one from OQMD in space group F-43m, lies 33 meV per atom below the crystal."]}, "run_times": {"this_property": ["r²SCAN single point with band energies (4 atoms, 4,312 k-points, bands at 160 k-points, spin-polarised): 36 s on 4 vCPUs (Intel Xeon).", "r²SCAN single point with band energies, 2 runs (4 atoms, 4,312 k-points, spin-polarised): 6 s (bands at 320 k-points) and 7 s (bands at 364 k-points) on 16 vCPUs (AMD EPYC).", "BoltzTraP2, band interpolation and Boltzmann transport, 2 runs (4 atoms, 8 bands): 14 s (160 irreducible k-points) and 14 s (364 irreducible k-points) on 4 vCPUs (AMD EPYC).", "Together these used 7.7 vCPU-minutes."]}}